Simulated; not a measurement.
{"material": "amorphous Sb₄₁Te₃₀S₂₉", "family": "selector and phase-change alloys", "design": {"base": "Sb", "second": "S", "second_percent": 29, "third": "Te", "third_percent": 30, "fourth": null, "fourth_percent": 0}, "nominal_atomic_percent": {"S": 29.0, "Sb": 41.0, "Te": 30.0}, "method": "One cell of this glass, which learned potentials quenched from the melt and DFT then relaxed. One cell's values scatter about the glass's. The melts were cooled under a load, which was chosen to bring six trial glasses near their measured densities. So fast a quench leaves more disorder than a real glass has, and the composition may really crystallise or unmix. VASP then calculated the cells in r²SCAN+rVV10 at one k-point, without spin. A cell counts as relaxed if no force is over 0.15 eV/Å. A learned potential proposes how the ions follow a strain or a field, and directions in which it slides are pinned. That can leave one cell's modulus a fifth too high. The moduli are Voigt's averages, an upper bound. Neighbours are counted within 0.4 Å of the sum of their covalent radii but not across four-membered rings, and their means are over the atoms. The mean bond length averages each kind of bond's median. The formation energy is from the elements' crystals and molecules, whose runs had their own cutoff and k-meshes, with no correction. The electrons' responses are plain r²SCAN's. The spectrum is of independent electrons on a finer mesh, with the empty bands raised by HSE06's shift. Tauc's line is fitted where α is 100,000 to 400,000 per cm. The index is at 1550 nm, from that spectrum alone. The index leaves out the defects' absorption, below the Tauc gap or under 0.25 eV in r²SCAN. A nearly gapless cell's index can be a fifth from the others'.", "check_against_measurements": {"summary": "Against measurements on chalcogenide films and glasses, this method's mean error, and its root-mean-square error in a change, were: density 3% low and 4% (32 cases, and 1 with no value); Young's modulus 14% low and 20% (32 cases); index 7% high and 11% (18 cases); dielectric constant κ 4% high and 24% (8 cases, and 2 with no value); Tauc gap 22% low and 29% (27 cases). Over amorphous materials of all sorts, they were 1% high and 2% for 50 bond lengths, and 1% high and 13% for 53 coordination numbers. Between like materials the Tauc gap did no better than predicting no change. There were too few cases to judge dielectric constant κ. No formation energy or thermal conductivity was compared.", "properties": {"density": {"bar": "met", "least_change_taken_as_resolved": "10%"}, "Young's modulus": {"bar": "missed, with an error in a change of 20%, against a bar of 13% and 44% for predicting no change", "least_change_taken_as_resolved": "22%"}, "refractive index": {"bar": "missed, with an error in a change of 11%, against a bar of 3.5% and 22% for predicting no change", "least_change_taken_as_resolved": "13%"}, "mean bond length": {"bar": "missed, with an error in a change of 2.7% among films, against a bar of 2% and 22% for predicting no change", "least_change_taken_as_resolved": "4%"}, "mean coordination number": {"bar": "missed, with an error in a change of 13% (15% among films), against a bar of 10% and 69% for predicting no change", "least_change_taken_as_resolved": "17%"}}, "failed": {"Tauc gap, between like materials": "an error in a change of 29%, against a bar of 9% and 24% for predicting no change"}}, "atoms_in_the_cell": {"S": 30, "Sb": 42, "Te": 31}, "density_g_per_cm3": 5.044, "youngs_modulus_gpa": 18.621, "mean_coordination": 2.563, "mean_bond_length_angstrom": 2.711, "formation_energy_ev_per_atom": -0.09, "bulk_modulus_gpa": 17.159, "shear_modulus_gpa": 7.058, "failures": [], "structure_from_the_learned_potential": {"cubic_cell_side_angstrom": 14.69, "positions_angstrom": {"S": [[11.273, 4.297, 11.702], [14.642, 5.322, 12.503], [4.9, 5.688, 5.319], [1.341, 8.906, 4.112], [11.092, 8.965, 10.392], [7.196, 8.627, 9.32], [3.857, 1.234, 6.677], [2.027, 3.419, 4.854], [4.538, 4.639, 2.165], [0.622, 14.207, 6.257], [11.12, 6.76, 5.535], [11.878, 3.226, 1.748], [9.994, 1.447, 14.007], [13.333, 6.725, 2.877], [5.078, 2.632, 9.926], [13.537, 1.872, 13.518], [7.498, 11.22, 3.421], [7.14, 11.59, 7.139], [11.408, 12.621, 10.814], [14.508, 0.796, 2.684], [3.043, 12.59, 8.535], [3.918, 6.111, 10.236], [11.564, 1.261, 10.132], [7.089, 3.518, 7.221], [0.598, 14.389, 11.057], [0.778, 11.611, 13.211], [0.346, 12.298, 2.784], [1.788, 6.299, 7.003], [7.161, 13.984, 0.08], [7.979, 6.906, 0.05]], "Sb": [[6.762, 8.037, 12.852], [8.277, 1.272, 1.105], [12.014, 1.018, 0.698], [3.267, 3.703, 6.967], [13.599, 9.935, 13.222], [5.538, 13.437, 2.58], [0.289, 8.444, 6.256], [2.591, 7.421, 12.156], [2.511, 0.539, 4.703], [6.311, 2.625, 5.004], [4.965, 4.507, 11.781], [13.494, 6.05, 5.62], [1.335, 11.907, 6.955], [13.89, 5.948, 0.315], [13.917, 3.126, 3.214], [12.834, 8.778, 8.683], [4.908, 0.362, 14.097], [8.814, 4.799, 13.7], [5.752, 13.728, 7.029], [12.598, 6.421, 11.718], [9.982, 11.092, 4.405], [3.83, 10.046, 0.131], [10.321, 1.617, 5.724], [6.788, 1.241, 11.123], [13.121, 2.848, 11.1], [2.926, 1.013, 10.357], [5.877, 10.143, 5.268], [13.443, 13.587, 4.214], [0.667, 0.103, 13.475], [7.282, 9.021, 2.226], [9.5, 13.296, 12.262], [13.122, 0.388, 8.327], [10.186, 11.048, 9.382], [2.721, 5.475, 3.532], [0.934, 5.795, 9.238], [14.08, 9.979, 2.948], [5.67, 10.534, 9.071], [6.147, 7.026, 7.647], [9.148, 2.641, 8.179], [10.904, 6.577, 3.1], [1.381, 11.796, 10.772], [6.314, 5.965, 3.343]], "Te": [[6.622, 10.478, 14.503], [3.356, 12.871, 0.687], [1.145, 2.867, 8.71], [8.359, 3.943, 3.584], [4.587, 6.729, 14.098], [0.556, 8.788, 10.171], [12.511, 11.853, 0.33], [10.655, 13.404, 2.892], [7.658, 5.256, 11.135], [0.774, 8.384, 0.107], [12.882, 2.59, 6.476], [4.022, 8.901, 7.376], [1.282, 3.997, 1.353], [7.867, 8.072, 5.588], [7.499, 0.002, 4.973], [6.597, 3.204, 14.558], [9.996, 11.22, 14.085], [8.002, 11.145, 11.157], [4.43, 8.872, 2.878], [5.078, 13.675, 11.494], [3.935, 9.912, 11.728], [2.507, 2.279, 12.877], [4.566, 1.369, 2.388], [12.891, 10.699, 5.441], [12.807, 5.798, 8.455], [10.522, 9.291, 2.276], [8.158, 0.064, 8.964], [13.802, 11.907, 8.834], [11.461, 7.477, 14.075], [3.903, 12.608, 4.888], [11.054, 13.82, 6.89]]}}, "structure_relaxed_by_dft": {"cubic_cell_side_angstrom": 14.892, "positions_angstrom": {"S": [[11.344, 4.603, 11.682], [14.703, 5.533, 12.636], [4.981, 5.724, 5.306], [1.291, 9.319, 3.85], [11.457, 9.321, 10.288], [7.209, 8.563, 9.494], [4.167, 1.248, 6.76], [2.142, 3.45, 4.866], [4.628, 4.522, 2.21], [0.9, 14.666, 6.771], [11.426, 6.774, 5.453], [12.051, 3.326, 1.945], [10.094, 1.361, 14.56], [13.607, 7.104, 2.798], [5.109, 2.685, 9.966], [13.346, 2.037, 13.221], [7.749, 11.186, 3.609], [7.142, 11.662, 7.331], [11.355, 12.979, 11.124], [14.861, 1.105, 2.784], [3.26, 12.607, 8.692], [3.997, 6.123, 10.431], [11.585, 1.571, 10.04], [7.115, 3.527, 7.184], [0.575, 14.716, 11.087], [0.836, 11.683, 13.365], [0.436, 12.923, 3.063], [1.949, 6.175, 7.185], [7.113, 13.958, 0.179], [8.136, 6.582, 0.15]], "Sb": [[6.977, 7.716, 13.158], [8.258, 1.122, 1.303], [12.212, 1.044, 0.971], [3.283, 3.991, 7.028], [13.665, 10.035, 13.192], [5.566, 13.424, 2.73], [0.24, 8.93, 6.02], [2.658, 7.414, 12.327], [2.651, 0.466, 4.995], [6.294, 2.463, 5.07], [5.049, 4.419, 11.815], [13.872, 6.301, 5.532], [1.372, 12.283, 7.19], [14.045, 6.128, 0.288], [14.141, 3.407, 3.281], [13.292, 9.354, 8.666], [4.9, 0.013, 14.378], [8.889, 4.464, 13.943], [5.564, 13.802, 7.185], [12.719, 6.69, 11.789], [10.103, 10.706, 4.811], [4.153, 9.834, 0.317], [10.281, 1.477, 5.755], [6.754, 1.235, 11.198], [13.21, 3.172, 11.01], [2.778, 0.99, 10.426], [6.041, 10.259, 5.489], [13.7, 14.395, 4.352], [0.402, 0.568, 13.392], [7.561, 8.948, 2.532], [9.333, 13.453, 12.461], [13.094, 0.539, 8.364], [10.279, 11.401, 9.572], [2.897, 5.514, 3.602], [0.914, 5.623, 9.335], [14.361, 10.676, 2.815], [5.772, 10.548, 9.306], [6.084, 7.036, 7.804], [9.121, 2.629, 8.248], [11.22, 6.733, 3.013], [1.594, 11.549, 11.056], [6.467, 5.799, 3.311]], "Te": [[6.939, 10.227, 14.822], [3.464, 12.684, 0.782], [1.14, 2.8, 8.572], [8.468, 3.718, 3.574], [4.592, 6.645, 14.319], [0.713, 8.852, 10.271], [12.781, 12.272, 14.725], [11.118, 14.302, 3.012], [7.836, 5.15, 11.384], [0.681, 8.553, 14.86], [12.907, 2.533, 6.273], [4.048, 8.986, 7.527], [1.231, 4.261, 1.283], [7.949, 8.121, 5.825], [7.497, 14.751, 5.163], [6.624, 2.953, 14.768], [10.067, 12.075, 14.855], [8.2, 11.022, 11.449], [4.636, 8.844, 3.042], [5.087, 13.856, 11.619], [4.062, 9.881, 11.982], [2.526, 2.442, 12.864], [4.601, 1.145, 2.452], [13.084, 10.845, 5.398], [13.154, 6.086, 8.371], [10.699, 9.504, 2.35], [8.069, 0.069, 9.017], [14.061, 12.179, 9.204], [11.544, 7.944, 14.052], [3.855, 12.635, 5.022], [11.11, 13.929, 6.988]]}}, "run_times": ["melt and quench on a learned NEP in LAMMPS, and an anneal on PET-MAD-S 1.6, 6 runs (97 to 103 atoms): 1,112 to 1,325 s each on 4 vCPUs (AMD EPYC).", "r²SCAN+rVV10 relaxation in VASP, 6 runs (97 to 103 atoms): 553 to 2,649 s each on 16 vCPUs (AMD EPYC, Intel Xeon).", "r²SCAN response to a field in VASP, with no result, 2 runs: 8,145 to 10,188 s each on 16 vCPUs (AMD EPYC).", "r²SCAN+rVV10 elastic constants in VASP, 6 runs (97 to 103 atoms): 823 to 1,496 s each on 16 vCPUs (AMD EPYC, Intel Xeon).", "HSE06 levels in VASP, 4 runs (97 to 103 atoms): 168 to 231 s each on 16 vCPUs (AMD EPYC, Intel Xeon).", "r²SCAN optical spectrum in VASP, 4 runs (97 to 103 atoms): 453 to 1,005 s each on 16 vCPUs (AMD EPYC, Intel Xeon).", "r²SCAN response to a field in VASP, 2 runs (97 to 103 atoms): 1,130 to 2,507 s each on 16 vCPUs (AMD EPYC, Intel Xeon).", "r²SCAN+rVV10 force constants in VASP, 2 runs (97 to 103 atoms): 724 to 726 s each on 16 vCPUs (AMD EPYC)."]}